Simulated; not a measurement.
{"formula": "GdCuO2", "space_group": "P6_3/mmc", "property": "vacancy", "of": {"defect": "Gd vacancy", "charge": 0}, "method": {"name": "r²SCAN supercell, relaxed in a fixed cell", "program": "dft", "known_error": "In 25 pure metals the vacancy's energy was 0.3 eV from the measured one on average and up to 1.1 eV off, and five vacancies other than O's in compounds with a gap were 0.2 to 1.1 eV too low; no alloy or metallic compound was checked, and of magnetic compounds only two oxides, whose O vacancies were 0.3 and 0.9 eV too high."}, "notes": ["It is in an antiferromagnetic supercell of 128 atoms that repeats every 13.4 Å.", "In the compound the chemical potential of Gd is at most its element's, and wherever it is lower, the vacancy costs less by as much.", "Only the neutral defect was calculated, though in a crystal with a gap a charged one may cost less.", "The remaining notes are on the crystal's structure and ground state.", "r²SCAN binds monovalent Cu in oxides too weakly against divalent Cu and the metal, by about 0.1 eV for each Cu atom in our test against measurement. So it makes Cu₂O unstable against CuO and Cu, though the real one is stable.", "The gap in r²SCAN is typically 20 to 30% too narrow, by our tests.", "r²SCAN can choose the wrong magnetic order, or give one to a crystal that really has none."], "caution": "Some of these results are doubtful; see the notes after them.", "values": {"formation_energy_with_its_atom_put_in_its_element_eV": 10.92, "the_same_with_no_atom_moved_eV": 12.59, "element_as": "ferromagnetic hcp Gd (space group P6_3/mmc)", "change_of_net_moment_muB": 4.1}, "structure": {"cell": {"a": 3.612, "c": 11.329}, "sites": [["Gd", "2a", 0, 0, 0], ["Cu", "2c", "1/3", "2/3", 0.25], ["O", "4f", "1/3", "2/3", 0.0908]], "relaxed_in": "r²SCAN", "starting_structure": "a calculated one from the Open Quantum Materials Database"}, "ground_state": {"method": "r²SCAN", "program": "dft", "energy_above_hull_meV_per_atom": 21, "magnetic_order": "antiferromagnetic"}, "notes_on_the_results": {"notes": ["Relaxing moves the nearest atoms: 6 O by 0.37 Å outwards on average.", "The crystal's gap in r²SCAN is 2.96 eV, and the vacancy leaves 3.0 empty states about 0.1 eV above the valence band.", "Many real oxides, nitrides and halides trap a hole on one or two anions beside a cation's vacancy, and a functional without exact exchange tends to spread it. So such a vacancy's empty levels may lie much deeper in the gap, and nothing here shows that it is a shallow acceptor.", "A learned potential (PET-OMat) gave DFT its first guess, and found no other low minimum by pushing the atoms around this vacancy. From the undistorted crystal, DFT reached the same energy. Two further starting structures for DFT had a new bond between two of the vacancy's anions. Those gave no clearly lower form. Also relaxed: the same site from a starting structure with bonded anions, 2.25 eV higher (its largest move is O's 1.11 Å and its shortest new contact is O–O at 1.55 Å)."]}, "run_times": {"this_property": ["The learned potential PET-OMat, relaxations of a supercell with a vacancy (127 atoms, 1 defect position): 72 s on 16 vCPUs (Intel Xeon).", "r²SCAN relaxation in a fixed cell, 6 runs (4 k-points, spin-polarised): from 4.1 min (127 atoms, 5 steps) to 9.2 min (127 atoms, 10 steps) on 16 vCPUs (AMD EPYC), summing to 33 min.", "r²SCAN single point, 7 runs (spin-polarised): from 28 s (32 atoms, 32 k-points) to 3.2 min (127 atoms, 2×2×2 k-mesh) on 16 vCPUs (AMD EPYC), summing to 17 min.", "r²SCAN single point (32 atoms, 16 k-points, spin-polarised): 46 s on 4 vCPUs (AMD EPYC).", "Together these used 14 vCPU-hours.", "Its runs, timed or not, include those on the perfect crystal, but not any shared ones behind its element's energy."]}}